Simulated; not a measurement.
{"formula": "K3CePu2Se6", "space_group": "C2/m", "property": "electric field gradients and quadrupole couplings", "method": {"name": "r²SCAN+rVV10", "program": "dft", "known_error": "In our tests on 74 crystals, none a known magnet or with a U, 83 quadrupole couplings lay typically 10% from the measured ones, but small ones can be far off, and in four salts with nearly degenerate d orbitals Fe's Mössbauer splittings were mostly 1.6 to 3 times too large."}, "notes": ["The gradients are for atoms at rest. Vzz is the tensor's principal value of largest size. A coupling is the size of eQVzz/h, for the isotope's tabulated quadrupole moment Q (Stone, IAEA, INDC(NDS)-0833, 2021). A site's number counts its element's sites in the structure's order.", "Spin–orbit coupling is left out, which can move the gradients at and beside Ce and Pu. In our tests it moved some heavy elements' by next to nothing, and Bi's in Bi₂Se₃ by over half.", "The gradients are those of the magnetic state, whose order, uneven filling of the orbitals or slight distortion can give a site a gradient or an asymmetry that the structure's symmetry forbids. Where it makes a site's atoms differ, the largest is given. An NQR line leaves out the hyperfine field of that order, which would split it.", "The remaining notes are on the crystal's structure and ground state.", "r²SCAN leaves the 4f electron of trivalent Ce at the Fermi level, which can make an insulator a metal. A partly filled 4f shell has several states in r²SCAN, and a calculation can end in one that is up to 0.1 eV per atom above the lowest.", "A partly filled 5f shell has several states in r²SCAN, and a calculation can end in one that is up to 0.1 eV per atom above the lowest, with another gap and another ranking of the magnetic orders.", "r²SCAN puts the filled 5f levels of plutonium too high and the empty ones too low, so the real gap may be much wider than r²SCAN's.", "r²SCAN+rVV10 can choose the wrong magnetic order, or give one to a crystal that really has none."], "caution": "The crystal's structure or ground state is in some doubt; see the notes after the results.", "structure": {"cell": {"a": 7.454, "b": 13.026, "c": 7.92, "beta": 108.46}, "sites": [["K", "2a", 0, 0, 0], ["K", "4g", 0, 0.334, 0], ["Ce", "2d", 0, 0.5, 0.5], ["Pu", "4h", 0, 0.1668, 0.5], ["Se", "4i", 0.2323, 0, 0.7112], ["Se", "8j", 0.239, 0.3316, 0.7113]], "relaxed_in": "r²SCAN+rVV10", "starting_structure": "a calculated one from the Alexandria database"}, "values": {"sites": {"K1": {"Vzz_1e21_V_per_m2": -1.16, "asymmetry": 0.08, "Vzz_axis": "at 40° to its shortest bond (to Se)", "isotope": "39K", "quadrupole_coupling_size_MHz": 1.69, "highest_NQR_line_MHz": 0.847}, "K2": {"Vzz_1e21_V_per_m2": -1.1, "asymmetry": 0.1, "Vzz_axis": "at 47° to its shortest bond (to Se)", "isotope": "39K", "quadrupole_coupling_size_MHz": 1.61, "highest_NQR_line_MHz": 0.804}, "Ce": {"Vzz_1e21_V_per_m2": null}, "Pu": {"Vzz_1e21_V_per_m2": null}, "Se1": {"Vzz_1e21_V_per_m2": 1.54, "asymmetry": 0.11}, "Se2": {"Vzz_1e21_V_per_m2": -1.6, "asymmetry": 0.52}}}, "ground_state": {"method": "r²SCAN+rVV10", "program": "dft", "energy_above_hull_meV_per_atom": 0, "magnetic_order": "ferromagnetic", "kind_of_order_is_decided_in_this_method": false}, "notes_on_the_results": {"notes": ["In 10²¹ V/m², Vzz comes out as +3.76 (asymmetry 0.14) at Ce and +12.4 (asymmetry 0.04) at Pu. That isn't given as a value, since the f shell may be partly filled, and this calculation can't be relied on for which of its orbitals are filled.", "The remaining notes are on the crystal's structure and ground state.", "The ground state's moments on plutonium are the spins alone, without the orbital moments that spin–orbit coupling brings. The real moments on plutonium, and their order, may be quite different, or they may vanish.", "The magnetic order is undecided, since the lowest states are too close to rank with confidence."]}, "run_times": {"this_property": ["r²SCAN+rVV10 single point with electric field gradients (12 atoms, 160 k-points, spin-polarised): 9.0 min on 16 vCPUs (Intel Xeon)."]}}